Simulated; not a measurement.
{"formula": "U2OsC2", "space_group": "I4/mmm", "property": "electron–phonon coupling and superconductivity", "method": {"name": "An attempt at harmonic phonons and their coupling to the electrons by linear response in r²SCAN, without spin–orbit coupling, and then at the isotropic Eliashberg equations, with an assumed μ* of 0.13, the conventional value (arXiv:cond-mat/9604124), which we take at the phonons' root mean square energy", "program": "dft", "known_error": "In our tests on 39 superconductors it gave 0.3 to 5.5 times the measured transition temperature, and typically 1.3 times, on 20 its λ was typically 1.5 times the value inferred from experiment, and a few metals that hardly superconduct, or don't, got transitions of up to 12 K, but no crystal in those tests has f electrons among its bands. None of those had U or a heavier element."}, "notes": ["The remaining notes are on the crystal's structure and ground state.", "A partly filled 5f shell has several states in r²SCAN, and a calculation can end in one that is up to 0.1 eV per atom above the lowest, with another gap and another ranking of the magnetic orders. In our tests, r²SCAN's volumes for metals with moments on uranium ran from 4% too small to 7% too large. In our tests against measurement, r²SCAN bound uranium's carbides too weakly, by 0.05 to 0.3 eV per atom, and most where they have least carbon.", "DFT can miss strong correlation in the 5f bands of uranium, so the real states at the Fermi level may be quite different.", "r²SCAN can give a metal moments that are too large, or that the real one lacks, and can choose the wrong order."], "caution": "Some of these results are doubtful; see the notes after them.", "structure": {"cell": {"a": 3.447, "c": 12.665}, "sites": [["U", "4e", 0, 0, 0.3544], ["Os", "2a", 0, 0, 0], ["C", "4e", 0, 0, 0.17]], "relaxed_in": "r²SCAN", "starting_structure": "a calculated one from the Materials Project"}, "values": {"electron_phonon_coupling_lambda": null, "superconducting_temperature_K": null}, "ground_state": {"method": "r²SCAN", "program": "dft", "energy_above_hull_meV_per_atom": 0, "magnetic_order": "antiferromagnetic"}, "notes_on_the_results": {"notes": ["No value is given. The ground state has moments, which a run in PBEsol didn't keep, and this calculation is of the crystal without them.", "The run for the linear response has 3.3 times as many states at the Fermi level as the ground state's, so its coupling could be that of another state. Relaxed again, its volume is 1.7% smaller. The run's numbers follow all the same. They may be far off.", "The DFT code relaxed the crystal again in r²SCAN, where its volume is 1.7% smaller. Linear response gave its harmonic phonons and their coupling to the electrons, on a mesh that stands for a supercell 12 Å wide. The electrons' smearing of 0.4 eV, with which the phonons were calculated, can hide a weak charge-density wave. For the sums over the Fermi surface, the phonons and their coupling were interpolated onto a much denser mesh.", "Coupling: λ = 0.23, with 1.36 states per eV per atom at r²SCAN's Fermi level. The phonons that couple have a logarithmic mean of 14.3 meV and a root mean square of 25.0 meV, so λ⟨ω²⟩ = 144 meV². That product goes inversely as the mass of the atoms that move, so it weighs light atoms most, and compares the strength of scattering only between crystals of like masses. The highest phonon is 77.1 meV.", "Phonons under 12.7 meV give half of λ. By wavevector, the 43% of the zone that couples most strongly gives half. The three lowest of the 15 branches give 42%. By the atoms that move, U gives 0.12, Os gives 0.07 and C gives 0.04.", "Transition: the isotropic Eliashberg equations give none down to 0.1 K with an assumed repulsion of μ* = 0.13, or even 0.10.", "The coupling makes the electrons 1 + λ = 1.23 times as heavy, and with that their heat capacity over the temperature is γ = 19.66 mJ/(mol K²) per formula unit. The bands alone give a plasma energy of E = 2.3 eV and a Fermi speed of v = 0.15 × 10⁶ m/s, in the mean over directions. With no isotropic transition, no gap, penetration depth or coherence length is given.", "With an eighth of the points on the mesh for the Fermi surface, λ comes out within 1%. The full mesh's density of states is within 3% of the converged one. The phonons' own mesh wasn't refined. The phonons were calculated directly at none of the wavevectors that would double the primitive cell, so an instability there could be missed.", "r²SCAN treats the f electrons of U as ordinary band electrons, which is wrong where they are nearly localised. Their repulsion, which is left out, makes them heavier, and can break pairs or bind them without phonons, so the real heat capacity and transition may be quite different. Spin–orbit coupling is left out, which may matter with U and Os.", "The remaining notes are on the crystal's structure and ground state.", "The ground state's moments on uranium are the spins alone, without the orbital moments that spin–orbit coupling brings. The real moments on uranium, and their order, may be quite different, and in many such metals they vanish.", "Spin–orbit coupling takes the ground state's density of states at the Fermi level from 0.41 to 0.58 per eV per atom. So large a change may come from a sharp peak, and is then unreliable."]}, "run_times": {"this_property": ["r²SCAN single point, 2 runs (5 atoms): 6 s (147 k-points) and 13 s (1,125 k-points) on 4 vCPUs (AMD EPYC).", "r²SCAN relaxation (5 atoms, 512 k-points, 7 steps): 48 s on 4 vCPUs (AMD EPYC).", "r²SCAN DFPT electron–phonon coupling with its ground state, Boltzmann resistivity and Eliashberg equations (5 atoms, 675 k-points, 25-point q-mesh, 12,800-point fine k- and q-mesh): 33 min on 60 vCPUs (Intel Xeon).", "Together these used 33 vCPU-hours."]}}